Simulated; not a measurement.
{"formula": "GeI2", "space_group": "R-3m", "property": "dielectric response", "method": {"name": "r²SCAN perturbation theory for the field, and r²SCAN+rVV10 finite displacements for the vibrations, at 0 K", "program": "dft", "known_error": "In our tests against measurements, in r²SCAN, electronic permittivities of main-group and closed-shell compounds were typically 4% too high (65 crystals), and static ones from 20 to 40 were 16% off (20, mostly measured at room temperature)."}, "notes": ["The indices and the reflectance, at normal incidence, hold well below the gap and above the vibrations, and the polarisability is by Clausius and Mossotti's relation. A single permittivity is a mean over directions, and the single index and the reflectance follow from the mean electronic permittivity. The principal indices are listed lowest first, and the birefringence is their spread.", "Tensors have x along a and y in the plane of a and b, and a Born tensor is that of the atom at its site's listed position, with a row for each direction of the field.", "The listed frequencies are harmonic, at Γ and transverse, with each degenerate set given once. Stability away from Γ wasn't calculated.", "The values leave out spin–orbit coupling.", "The remaining notes are on the crystal's structure and ground state.", "The gap of a halide in r²SCAN+rVV10 is typically 25 to 35% too narrow, by our tests.", "With spin–orbit coupling a gap in r²SCAN+rVV10 is usually too narrow, so it needn't be nearer the real one than the gap without."], "structure": {"cell": {"a": 4.22, "c": 20.839}, "sites": [["Ge", "3a", 0, 0, 0], ["I", "6c", 0, 0, 0.2494]], "relaxed_in": "r²SCAN+rVV10", "starting_structure": "a calculated one from the Materials Project"}, "values": {"static_permittivity": 37.6, "electronic_permittivity": 7.11, "ionic_permittivity": 30.5, "refractive_index": 2.67, "principal_refractive_indices": [2.26, 2.848, 2.848], "birefringence": 0.588, "reflectance_below_the_gap": 0.207, "electronic_polarisability_Å3_per_formula_unit": 17.2, "static_permittivity_tensor": [[53.4, 0, 0], [0, 53.4, 0], [0, 0, 5.83]], "electronic_permittivity_tensor": [[8.11, 0, 0], [0, 8.11, 0], [0, 0, 5.11]], "born_charges_e": [{"site": "Ge", "mean": 3.67, "tensor": [[4.68, 0, 0], [0, 4.68, 0], [0, 0, 1.66]]}, {"site": "I", "mean": -1.84, "tensor": [[-2.34, 0, 0], [0, -2.34, 0], [0, 0, -0.83]]}], "infrared_active_frequencies_cm-1": [63, 176], "permittivity_that_each_adds": [30.2, 0.24], "other_optical_frequencies_cm-1": [85, 105], "highest_polar_longitudinal_frequency_cm-1": 188}, "ground_state": {"method": "r²SCAN+rVV10", "program": "dft", "energy_above_hull_meV_per_atom": 0, "magnetic_order": "none"}, "notes_on_the_results": {"notes": ["Of the 30.5 that the ions add to the mean permittivity, 30.2 comes from the vibration at 63 cm⁻¹ (kinetic energy 78% Ge and 22% I). The polar vibrations' mean frequency, weighted by what each adds and taken over inverse squares, is 63 cm⁻¹.", "The lowest optical vibration's kinetic energy is 78% Ge and 22% I, and the highest one's 78% Ge and 22% I.", "The structure's symmetry forbids piezoelectricity.", "The remaining notes are on the crystal's structure and ground state.", "The crystal's relaxation began in space group P-3m1 with 9 atoms in the primitive cell, and ended within 0.03 Å of the higher symmetry of space group R-3m."]}, "run_times": {"this_property": ["r²SCAN+rVV10 finite-difference Γ-point phonons with their ground state (3 atoms, 196 k-points): 12 s on 16 vCPUs (Intel Xeon).", "r²SCAN DFPT permittivity and Born charges with their ground state (3 atoms, 196 k-points, further k-points of its own for the field's response): 45 s on 4 vCPUs (Intel Xeon).", "Together these used 6.2 vCPU-minutes."]}}